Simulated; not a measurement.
{"film": "amorphous InGaZnO₄ (cooled at 3 K/ps)", "defect": "an oxygen vacancy", "method": "Plane-wave PAW DFT in VASP 6.6.1, with the potentials In_d, Ga_d_GW, Zn, O and H, at 450 eV, in a periodic amorphous cell of about 72 metal atoms, made self-consistent at the one k-point (¼, ¼, ¼). Each run begins with a rough one in PBEsol, which in a charged cell gives a BRMIX warning, as it starts from neutral atoms. Every run is a single point at a structure that r²SCAN relaxed in our DFT code, in a cell that a learned potential had quenched. A defect's structure is a minimum from a search about one site. It needn't be the lowest there, nor its charge the stable one. The cell has one defect for about 100 O, and a uniform background cancels any charge. Its O are matched to the perfect film's by the least movement, which also names any vacant site, and a distance from the defect is from the nearest of that site and its H. r²SCAN and LAK are meta-GGAs, and HSE06 is a screened hybrid. A quadrupole coupling, as NMR sees it, is C_Q = eQV_zz/h, where V_zz is the largest principal value in size of the electric field gradient at the nucleus, with the atoms at rest and no spin. η is that tensor's asymmetry, from 0 to 1, and near 1 the sign of C_Q means little. Q is 2.85783 for ²H, −25.58 for ¹⁷O, 772 for ¹¹⁵In, 107 for ⁷¹Ga and 122 for ⁶⁷Zn, in mb (Pyykkö, Mol. Phys. 116, 1328, 2018), the last good to 8%. The cores are frozen, so their polarisation is left out. The atoms described are any H, any hydroxyl's O, the nearest metal to any H on metal and, where electrons are trapped, the nearby metal or pair of metals whose spheres gain most s electrons in r²SCAN. Beside an H, those must also match the metals that hold the electrons in our DFT code. If that leaves no O or no metal, the most changed one is added, which is that within 4 Å whose 1s level the defect moves most, up or down. In, Ga and Zn count as bonded to O within 2.65, 2.35 and 2.5 Å, and to H within 2.45, 2.2 and 2.25, and H to O within 1.3.", "film's_making": "The film is modelled by 8 cubic, periodic and stoichiometric cells of 168 atoms, with no surface and no hydrogen of their own. A learned potential cooled each from a melt, at 3 K/ps from 1,900 to 700 K, at no pressure. r²SCAN relaxed the cells to zero pressure, though a cube keeps a shear stress of about 1 GPa, and aged them: it put a vacancy (neutral, and +2) or a proton at each O, or a hydride beside each metal atom, relaxed, undid that and relaxed again, and kept any form that was over 0.04 eV lower with no O–O or metal–metal bond. A wider search can still find lower ones. A sputtered or ALD film isn't made so, and its structure may differ.", "known_errors": "Against PySCF's r²SCAN with all electrons in 11 small molecules, the gradients at In, Ga and Zn were on average 10 to 12% too small with the usual potentials, and 2 to 4% with semicore ones, which free the next s and p shells. With either they were about 4% too small at O, and 3% too large at H. In four cells of amorphous InGaZnO₄, semicore potentials raised In's by 10%, Ga's by 9% and Zn's by 4%. No value here is corrected for that. In five defects' cells with the usual potentials, a cutoff of 600 eV or four k-points moved an element's in r²SCAN by under 1% on average. No larger cell was tried, and no second code has repeated a film.", "lab_check": "Against seven measured couplings of Zn, Ga and O in crystalline oxides and hydroxides, r²SCAN's median miss was 20%, which misses our bar of 15%, LAK's 20% and HSE06's 18%. r²SCAN's were 20 to 26% too small at three Ga, 43% at the one Zn, and up to 17% too large at three O. With semicore potentials, which we tried afterwards, its median miss was 18%. We found none at In or H, or in a film.", "series": "Quadrupole couplings: oxygen vacancies in amorphous InGaZnO₄ (cooled at 3 K/ps)", "cell": {"name": "cell 1, site 114", "atoms_with_no_defect": "In24 Ga24 Zn24 O96", "side_Å": 12.86, "film's_density_g/cm³": 5.88}, "charge": "+2", "metals_about_the_vacant_site_in_the_perfect_film": "InGa2Zn", "atoms_within_4_Å_of_the_defect_or_described_below,_by_their_numbers_in_this_cell,_xyz_in_Å": "the vacant site: 0.00 0.00 0.00; In 5: -0.31 -1.69 1.43; Zn 69: -0.67 -1.14 -1.98; O 122: -1.69 -0.23 1.81; Ga 44: -1.43 1.53 1.41; O 157: 0.81 0.37 -2.53; O 113: -1.30 2.36 -0.24; O 145: -1.46 -2.26 -0.36; Ga 33: 2.33 0.65 -1.46; O 87: 1.41 -0.75 2.40; O 109: 1.71 2.26 -0.81; In 15: -0.78 2.01 -2.19; O 163: 3.02 -0.55 -0.25; O 101: 0.01 2.16 2.31; O 160: 1.31 -2.81 0.67; O 152: -1.79 0.18 -2.69; Zn 63: 1.66 1.14 2.79; Ga 29: 2.82 -1.51 1.37; O 148: 0.35 -2.65 -2.48; In 21: 0.06 -3.90 -0.78", "about_this_form": ["A wider search in r²SCAN has since found a lower form at this site and charge."], "nuclei": [{"nucleus": "¹⁷O of atom 157", "is": "the most changed O within 4 Å", "neighbours_(and_how_many_O_each_metal_has)": "Ga at 1.88 Å (4 O), Ga at 1.94 Å (4 O), Zn at 2.18 Å (4 O), In at 2.31 Å (5 O)", "from_the_defect_Å": 2.68, "in_the_perfect_film": "Ga at 1.88 Å (4 O), Ga at 1.90 Å (4 O), In at 2.24 Å (5 O), Zn at 2.45 Å (5 O)", "moved_from_there_Å": 0.21, "in_the_perfect_film_in_r²SCAN": {"C_Q_MHz": -5.1, "η": 0.88}, "C_Q_MHz": {"r²SCAN": -3.67, "LAK": -3.6, "HSE06": -3.74}, "η": {"r²SCAN": 0.71, "LAK": 0.71, "HSE06": 0.69}}, {"nucleus": "⁶⁷Zn of atom 69", "is": "the most changed metal within 4 Å", "neighbours": "O at 1.87, 1.89, 2.13 and 2.18 Å; nearest metal Zn at 2.85 Å", "from_the_defect_Å": 2.38, "in_the_perfect_film": "O at 1.91, 1.98, 2.07, 2.07 and 2.45 Å; nearest metal Ga at 2.94 Å", "moved_from_there_Å": 0.38, "in_the_perfect_film_in_r²SCAN": {"C_Q_MHz": 18.6, "η": 0.99}, "C_Q_MHz": {"r²SCAN": -40.2, "LAK": -40.6, "HSE06": -41.8}, "η": {"r²SCAN": 0.9, "LAK": 0.91, "HSE06": 0.84}}], "other_atoms_within_4_Å": {"columns": "the atom (and its neighbours), its distance from the defect in Å, C_Q in MHz in the perfect film in r²SCAN, the same here in r²SCAN, LAK and HSE06, and η here in r²SCAN", "rows": ["In 5 (5 O, was 6 O) 2.24 191 -195 -195 -208 0.12", "O 122 (In2Ga, was In2GaZn) 2.49 3.78 4.80 4.42 5.05 0.11", "Ga 44 (4 O, was 5 O) 2.53 -13.1 17.9 17.8 18.7 0.27", "O 113 (InGaZn, was InGaZn2) 2.71 3.67 4.43 4.16 4.59 0.81", "O 145 (In2GaZn) 2.72 -3.86 -3.93 -3.79 -4.03 0.44", "Ga 33 (4 O) 2.83 19.6 -13.2 -13.2 -13.9 0.57", "O 87 (InGaZn2) 2.88 -2.29 -1.68 -1.58 -1.78 0.72", "O 109 (In2Ga) 2.95 3.61 2.82 2.61 2.91 0.36", "In 15 (5 O) 3.08 -145 -173 -172 -182 0.38", "O 163 (Ga2Zn) 3.08 5.43 -5.86 -5.57 -6.09 0.97", "O 101 (Ga2Zn) 3.16 4.76 4.85 4.52 5.03 0.34", "O 160 (In2GaZn) 3.17 4.16 4.21 3.91 4.41 0.29", "O 152 (InGaZn) 3.24 5.55 5.60 5.28 5.76 0.46", "Zn 63 (4 O) 3.44 33.0 31.5 32.0 31.9 0.90", "Ga 29 (5 O) 3.48 -16.5 -14.4 -14.6 -15.0 0.57", "O 148 (InZn3) 3.65 -1.55 -1.55 -1.53 1.60 0.86", "In 21 (6 O) 3.98 -76 -88 -89 -93 0.62"]}, "run_times": ["r²SCAN ground state, with core levels and field gradients, in VASP, 2 runs (167 to 168 atoms): 471 to 1,144 s each on 16 vCPUs (Intel Xeon).", "LAK ground state, with core levels and field gradients, in VASP (167 atoms): 740 s on 16 vCPUs (Intel Xeon).", "HSE06 ground state, with core levels and field gradients, in VASP (167 atoms): 3,043 s on 16 vCPUs (Intel Xeon)."]}